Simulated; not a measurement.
{"formula": "Nb4VSn2", "space_group": "R-3m", "property": "orbital make-up of the electronic states", "method": {"name": "r²SCAN, with Löwdin's projections of the states", "program": "our DFT code", "known_error": "In our tests on 61 crystals, our DFT code and VASP agreed within 0.05 eV on a centre and 1 point on a share nine times in ten, but another choice of orbitals often changes a share by 10 to 60% of itself, and typically moves a centre by 0.1 eV, or by 0.3 for an early metal's d and 0.7 for a metal's p."}, "notes": ["Our DFT code projects the states on free atoms' orbitals, made orthogonal by Löwdin's method, and our own script averages over energy, so counts and shares are approximate.", "A shell's centre is the mean energy of the middle 80% of its filled states, over all its element's atoms, and its marks are the means around their 10% and 90% points. Its count includes its share of the bonds, so a formally empty shell has one too.", "Energies are from the Fermi level, and states are counted down to −17 eV. A shell may have gaps between its marks, so its centre is a mean and needn't be a level. Weight in a distant band can pull a mark far out, and the centre too.", "Densities of states are of both spins, and are converged to about 5%, except beside narrow peaks and in dips. Those at the Fermi level are averaged over about 0.1 eV, so beside a steep edge they take in its tail.", "The rest of the states lies in shells that aren't named, such as most elements' outer s, or in no orbital, as between the atoms. Most metals' empty p shells aren't projected on, so their neighbours' counts and shares take in part of that weight.", "These states are calculated without spin–orbit coupling, which would split Sn 5p.", "The remaining notes are on the crystal's structure and ground state.", "r²SCAN can give a metal moments that are too large, or that the real one lacks, and can choose the wrong order."], "values": {"filled_shells": {"Nb 4d": {"electrons_per_atom": 4.3, "centre_eV": -1.85, "lower_mark_eV": -4.3, "upper_mark_eV": -0.4}, "V 3d": {"electrons_per_atom": 3.9, "centre_eV": -1.56, "lower_mark_eV": -3.5, "upper_mark_eV": -0.4}, "Sn 5s": {"electrons_per_atom": 1.3, "centre_eV": -8.24, "lower_mark_eV": -9.6, "upper_mark_eV": -4.6}, "Sn 5p": {"electrons_per_atom": 2.9, "centre_eV": -3.28, "lower_mark_eV": -5.4, "upper_mark_eV": -1.2}}, "states_at_the_fermi_level_per_eV_per_atom": 0.55, "mean_states_per_eV_per_atom_in_ranges_from_the_fermi_level": {"−1.5 to 0 eV": 1.03, "−0.3 to 0 eV": 0.76, "0 to 0.3 eV": 0.49, "0 to 1.5 eV": 0.68}, "shares_at_the_fermi_level_percent": {"Nb 4d": 69, "V 3d": 21, "Sn 5p": 4, "Sn 5s": 1, "the rest": 6}, "states_at_the_fermi_level_per_eV_per_atom_of_its_element": {"Nb 4d": 0.66, "V 3d": 0.81, "Sn 5s": 0.011, "Sn 5p": 0.073}}, "structure": {"cell": {"a": 4.733, "c": 20.046}, "sites": [["Nb", "6c", 0, 0, 0.1343], ["Nb", "6c", 0, 0, 0.4311], ["V", "3a", 0, 0, 0], ["Sn", "6c", 0, 0, 0.2787]], "relaxed_in": "r²SCAN", "starting_structure": "a calculated one from the Alexandria database"}, "ground_state": {"method": "r²SCAN", "program": "our DFT code", "energy_above_hull_meV_per_atom": 96, "magnetic_order": "ferromagnetic"}, "notes_on_the_results": {"notes": ["Within 1.5 eV of the Fermi level the density of states, per eV and atom and averaged over about 0.1 eV, is highest (1.40) at −0.95 eV. It stays above half of that from −2.43 to −0.12 eV, which reaches beyond those 1.5 eV. Within 1.5 eV of the Fermi level it is lowest (0.48) at +0.15 eV."]}, "run_times": {"this_property": ["Our DFT code, r²SCAN single point with density of states (7 atoms, 9×9×9 k-mesh, 16×16×16 k-mesh for the density of states, spin-polarised): 33 s on 16 vCPUs (AMD EPYC)."]}}